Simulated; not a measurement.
{"formula": "Ba6PdAu", "space_group": "R-3", "property": "magnetic ground state among collinear orders", "method": {"name": "r²SCAN", "program": "dft", "known_error": "On metals with no moment on V to Ni or in an f shell in our tests, it told rightly whether a magnet has a net moment or is an antiferromagnet in 4 of 7, gave moments to 7 of 18 that have no magnetic order, and made weak magnets' moments several times too large. Its competing phases and elements may have used any of our builds. Put on one zero, their energies agreed within 0.13 meV per atom in nine of ten, but about one magnetic run in fifty ended in another state."}, "notes": ["The values with spin–orbit coupling rest on a further run, with no atom moved and the spins started along c. All the others leave it out.", "r²SCAN can give a metal moments that are too large, or that the real one lacks, and can choose the wrong order."], "caution": "Some of these results are doubtful; see the notes after them.", "values": {"magnetic_order": "ferromagnetic", "kind_of_order_is_decided_in_this_method": false, "net_moment_μB_per_formula_unit": 0.58, "magnetisation_T": 0.016, "spin_polarisation_at_fermi_level_percent": -10, "with_spin_orbit": {"net_spin_moment_μB_per_formula_unit": 0.64}, "without_it_on_the_same_k_points": {"net_spin_moment_μB_per_formula_unit": 0.61}, "list_of_orders": [{"order": "parallel spins", "energy_meV_per_magnetic_atom": 0}, {"order": "no moments", "energy_meV_per_magnetic_atom": 42}]}, "structure": {"cell": {"a": 7.987, "c": 22.85}, "sites": [["Ba", "18f", 0.0067, 0.3269, 0.0819], ["Pd", "3a", 0, 0, 0], ["Au", "3b", 0, 0, 0.5]], "relaxed_in": "r²SCAN", "starting_structure": "a calculated one from the Open Quantum Materials Database"}, "ground_state": {"method": "r²SCAN", "program": "dft", "energy_above_hull_meV_per_atom": 5}, "notes_on_the_results": {"notes": ["By their coarse meshes of k-points, the list's energies can be several meV off.", "The polarisation is averaged over about 0.1 eV, and is negative since it favours the minority spin.", "The magnetic order is undecided, since no order with opposed spins was tried. The values are for parallel spins. The moment lies between the atoms.", "This is the lowest state found from two collinear starts. The list's distances and energies, per Au, are from rougher runs with fewer k-points, on the structure relaxed from parallel spins. With the two compared states relaxed and with the full k-points, the best other state lies 39 meV per Au higher. Most of the moment lies outside the spheres of the atoms that count as magnetic, so these energies aren't couplings between those atoms' spins."]}}